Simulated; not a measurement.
{"material": "amorphous Al₇₆Si₂₄ oxynitride with 48% N", "nominal_atomic_percent": {"Al": 32.95, "N": 27.19, "O": 29.45, "Si": 10.41}, "how_its_cells_were_made": "The learned potential PET-MAD-S 1.6 cooled 6 melts of about 102 atoms (starting temperature 3900 to 4100 K) at 85 to 91 K/ps, with its pressure corrected to DFT's, to 45% of their starting temperature, and then to 300 K in a few ps. VASP, in r²SCAN+rVV10 without spin, then relaxed each glass's atoms and volume at 0 K. Springs kept the hot anions from pairing. So fast a quench leaves more disorder than a real glass has, and the composition may really crystallise or unmix.", "cell": "Number 4 of 6. One cell's values scatter about the glass's.", "atoms_in_the_cell": {"Al": 34, "N": 28, "O": 31, "Si": 11}, "structure": {"method": "A learned potential's quench, last relaxed in r²SCAN+rVV10 by our DFT code.", "cubic_cell_side_angstrom": 10.525, "positions_angstrom": {"Al": [[2.25, 5.19, 5.5], [8.72, 1.23, 2.21], [0.93, 4.36, 8.4], [10.23, 3.0, 6.31], [9.84, 6.58, 1.67], [1.91, 6.01, 10.52], [0.39, 0.3, 4.75], [3.89, 5.75, 7.98], [7.09, 3.01, 5.74], [9.53, 1.4, 9.19], [9.64, 7.17, 4.38], [3.91, 7.24, 4.25], [6.78, 4.71, 8.25], [10.5, 3.47, 0.95], [0.81, 9.2, 0.09], [3.88, 8.12, 1.1], [5.72, 7.22, 9.41], [2.88, 8.5, 8.71], [0.01, 9.46, 7.67], [7.61, 9.31, 8.1], [7.51, 3.2, 0.39], [3.25, 4.41, 2.78], [1.51, 8.79, 2.95], [5.44, 5.19, 5.23], [8.57, 4.19, 3.79], [6.08, 0.36, 5.83], [4.87, 5.11, 0.27], [1.89, 1.21, 9.1], [4.46, 9.84, 3.0], [6.7, 1.65, 8.5], [6.62, 9.95, 0.36], [0.7, 3.07, 3.49], [8.61, 7.72, 10.01], [2.13, 0.96, 1.7]], "N": [[1.62, 8.63, 7.41], [6.32, 4.52, 1.33], [1.44, 9.41, 4.66], [1.22, 3.15, 9.8], [5.27, 6.9, 0.73], [0.84, 2.03, 5.09], [4.44, 2.96, 2.8], [9.56, 3.14, 2.66], [1.56, 2.71, 1.89], [6.68, 3.9, 4.11], [0.38, 0.06, 9.23], [3.17, 4.7, 0.88], [4.41, 7.61, 8.04], [3.15, 1.61, 0.13], [1.34, 4.0, 6.61], [4.79, 9.86, 1.05], [2.42, 7.82, 10.41], [9.58, 0.28, 3.53], [8.27, 8.42, 4.59], [5.61, 7.12, 5.32], [5.29, 5.36, 9.07], [1.31, 9.98, 1.58], [6.24, 9.43, 6.88], [8.2, 6.45, 0.76], [9.2, 8.25, 8.17], [6.95, 8.58, 9.68], [3.37, 8.27, 2.86], [7.16, 3.21, 9.18]], "O": [[6.19, 1.84, 6.81], [8.08, 0.5, 8.53], [5.06, 0.71, 4.46], [5.73, 0.75, 9.71], [9.18, 5.77, 3.39], [7.77, 6.16, 7.99], [10.23, 5.62, 8.44], [7.05, 2.22, 1.92], [5.95, 9.13, 3.53], [9.2, 2.39, 0.22], [8.03, 0.02, 1.09], [7.58, 0.73, 5.08], [3.45, 2.58, 5.26], [4.19, 5.52, 3.8], [6.71, 6.67, 3.07], [3.86, 5.13, 6.33], [8.81, 3.51, 5.48], [1.81, 4.48, 3.88], [3.31, 10.19, 9.16], [3.16, 0.7, 3.12], [6.39, 4.42, 6.55], [9.84, 6.54, 6.02], [2.33, 6.95, 5.24], [9.95, 2.52, 7.91], [3.82, 8.85, 5.7], [0.44, 5.33, 0.89], [10.14, 7.95, 0.33], [2.34, 5.48, 8.83], [9.79, 10.2, 6.11], [2.4, 1.58, 7.47], [0.23, 7.53, 2.98]], "Si": [[2.12, 2.48, 6.19], [5.11, 8.25, 6.59], [6.73, 7.89, 4.16], [2.15, 8.54, 5.85], [9.3, 6.61, 7.55], [4.03, 1.82, 3.95], [2.45, 3.16, 0.45], [8.66, 10.09, 4.74], [6.73, 6.27, 1.51], [6.07, 3.38, 2.62], [4.25, 0.36, 10.31]]}}, "density": {"method": "The volume that VASP's r²SCAN+rVV10 gave after the learned potential's quench.", "known_error": "It was 4% from the measured density (root mean square) in 45 oxide glasses and dense films.", "g_per_cm3": 3.01}, "thermal_conductivity": {"method": "Calculated by the harmonic theory of Allen and Feldman, in r²SCAN+rVV10 without spin, by our plane-wave PAW DFT code. That relaxed the cell's atoms again at its volume, to 0.003 eV/Å, and found its force constants by perturbation theory, at 500 eV and Γ. They were interpolated to 4×4×4 wavevectors, with the long-ranged forces of the Born charges. A mode's diffusivity sums its couplings to the others by the heat flux, and we gave that sum's delta function a Gaussian's standard deviation of 1.5 meV, which is four spacings of the lower half of the modes. The modes have Bose–Einstein statistics, and the structure is frozen at every temperature. Anharmonicity, the long free paths of sound waves, any electrons' heat and a film's interfaces are left out.", "known_error": "It usually reads low, and it failed its check on films. For about 55 bulk oxide glasses at room temperature, it gave a median 0.8 of the measured value, and 0.65 to 1.1 for eight in ten. About a quarter of those were measured as diffusivities, which we multiplied by our own heat capacities. For 19 oxide and nitride films the median was 0.8 too, but that range was 0.5 to 1.6, and it predicted the changes between one laboratory's films no better than assuming none. In–Zn and In–Ga–Zn oxides read 0.45 to 0.75, and no oxide of Hf or Zr could be checked. Other temperatures are nearly unchecked, and the cold values can be much lower still, as Si₃N₄'s was at 100 K.", "cautions": ["Some of these results are doubtful; see the notes after them."], "at_300_k_w_per_m_k": 1.44, "along_x_y_and_z_at_300_k_w_per_m_k": [1.46, 1.34, 1.53], "by_temperature_w_per_m_k": {"100 K": 0.556, "150 K": 0.884, "200 K": 1.13, "250 K": 1.31, "300 K": 1.44, "400 K": 1.61, "500 K": 1.71, "600 K": 1.77}, "notes_on_the_results": {"cautions": ["In this cell, halving or doubling the Gaussian changes the value at 100 K by 12%."]}}, "dielectric_response": {"method": "Perturbation theory in r²SCAN+rVV10 by our DFT code, on a shifted 2×2×2 mesh, with the ions' part from the harmonic modes at Γ. One soft mode can dominate that part in a cell.", "known_error": "These weren't themselves checked against measurements. In 356 oxide cells both constants were a median 2% above those of a method in VASP, whose static constant erred by about 25% against measured oxides. That one was 1.6 to 1.8 times too high for five of nine films with much La or Zr, and only 0.4 to 0.6 of the four highest measured constants, those of Nb₂O₅, SrTa₂O₆, LaLuO₃ and a bismuth borate.", "electronic_dielectric_constant": 3.4, "static_dielectric_constant": 8.96, "mean_born_charges_e": {"Al": 2.7, "N": -2.29, "O": -2.0, "Si": 3.11}}, "run_times": ["r²SCAN+rVV10 relaxation, perturbation theory with a field and Allen–Feldman sums in our DFT code (104 atoms): 359 s on 16 vCPUs (AMD EPYC)."]}